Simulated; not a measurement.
{"subject": "Diffusion of one Ru adatom on Cu(100) with Mn in a quarter of its top layer", "series": ["Adatoms on Cu(100) with Mn in a quarter of its top layer, in which the adatom changes", "Ru adatoms on Cu(100), with a solute in a quarter of its top layer, in which the solute changes"], "substrate": "The cell has Cu₇₆Mn₄ and one adatom, in 10.08 × 10.08 Å at 90°, and is 22.6 Å high. It was cut from the fcc crystal (a = 3.564 Å in PBEsol), with close-packed rows along x, and its lowest 32 atoms are held. The added element's arrangement is a chosen model, p(2×2), and wasn't compared with others, such as mixed, clustered or misfitted ones. In PBEsol the slab's moments of over 0.3 μB are of both signs. The clean slab was relaxed in each semilocal method, also from one random shake, which found nothing lower by over 0.02 eV. No other reconstruction was tried, whatever the real face does.", "method": {"PBEsol": "Plane-wave PAW in the DFT code, with a cutoff of 420 eV (the middle of a smooth one), 3 × 3 k-points centred on Γ, Gaussian smearing of 0.15 eV extrapolated to zero, and a dipole correction. Spin is collinear, with a free moment. Each site and saddle is converged to 0.03 eV/Å on DFT's own forces, and each saddle's DFT curvature along its path is negative or nearly zero, unless a doubt says otherwise. Forces had an SCF tolerance of 1e-6 eV an atom, which is looser than the default. Each energy had the default, and the program's search for lower electronic states. In a magnetic slab that search keeps the order of the slab's moments.", "r²SCAN+rVV10": "Converged in the same way at its own lattice constant (-0.1%), with a cutoff of 510 eV. Its points began at PBEsol's, and it had no search of its own for other sites or paths.", "RPBE": "Converged in the same way at its own lattice constant (+3.1%), with a cutoff of 420 eV. Its points began at PBEsol's, and it had no search of its own for other sites or paths.", "search": "The learned potential PET-OMat-S v1.0.0, corrected to this case's 46 PBEsol points, proposed the structures. From 15 unlike places it found 2 sites and traced 2 paths between sites, and 6 exchanges with one surface atom, of which DFT followed the lowest if it came within about 0.6 eV of the hops. Every energy here is DFT's, but which sites a saddle joins, and the stability of each point in other directions, rest on that corrected potential.", "left_out": "The energies have no zero-point or thermal part, and no spin–orbit coupling. The cell is neutral, and the surface has no defects but those named."}, "known_errors": ["No measurement on a strained, capped, alloyed or partly covered metal was compared. Against 87 measured barriers on flat faces, mostly of metals, r²SCAN+rVV10's median error is 26% (0.08 eV), more often too high than too low, which misses our mark of 20%. Between cases that share an adatom or a substrate and differ by over 0.1 eV, it has the right order in 169 of 186 pairs, with a mean error of 47% of the mean difference. The measurements have errors too, and those of different laboratories sometimes differ severalfold. On the 67 that all three have, the median errors are 25% in r²SCAN+rVV10, 26% in PBEsol and 19% in RPBE.", "Against 26 measured adsorption energies of metal atoms, nearly all on metals, r²SCAN+rVV10's median error is 26% (0.53 eV; always guessing the measured median gives 15%), and it binds too strongly in 21. That misses our mark of 10%.", "A harder search from other starts, begun on another potential, was made for 24 random cases of this sort. It changed none of 31 barriers by over 0.03 eV, and 2 more had a value in only one of the searches. Rearranged structures are only met by chance, and it met one over 0.1 eV below the usual search's lowest in 1 of those cases. In one its lowest site was 1.6 eV (20%) higher.", "In 15 random cases on flat metals, two more layers with a finer k-mesh and more vacuum changed barriers by a mean of 0.01 eV (2% of their mean size) and at most 0.03 eV, and adsorption energies by a mean of 0.04 eV (1% or less of their mean size) and at most 0.14 eV. In 1 case the larger cell gave no barrier. In one more the two cells' lowest sites were unlike structures, 2.8 eV apart.", "In 11 random cases on flat metals, a wider cell changed barriers by a mean of 0.01 eV (3% of their mean size) and at most 0.07 eV, and adsorption energies by a mean of 0.04 eV (1% of their mean size) and at most 0.11 eV. In one more the two cells' lowest sites were unlike structures, 1.1 eV apart."], "meanings": "An adsorption energy is from the clean slab and the free atom, and is negative where the atom binds. A barrier for hopping is the highest saddle on the lowest route that was found from the adatom's lowest site to a copy of it, less that site's energy. A structure counts as rearranged, and not as a site, if an atom of the slab has left its place, or if the adatom lies over 2 Å below where it would touch the slab from above (by covalent radii). In an exchange the adatom takes a surface atom's place, and that atom becomes the adatom. Its barrier also counts from the lowest site.", "energies_eV": {"barrier for hopping, in the easiest direction": {"PBEsol": 1.134, "r²SCAN+rVV10": 0.609, "RPBE": 0.858}, "barrier for exchange with a surface atom": {"PBEsol": 0.852, "r²SCAN+rVV10": 1.042, "RPBE": 0.761}, "adsorption energy": {"PBEsol": -5.25, "r²SCAN+rVV10": -4.122, "RPBE": -3.719}, "energy after an exchange, from the adatom's lowest site": {"PBEsol": -0.922}}, "agreement_between_methods": ["The barrier for hopping spans 0.525 eV among these 3 methods, or 61% of their mean size.", "The adsorption energy spans 1.531 eV among these 3 methods, or 35% of their mean size.", "Of the easiest hop and exchange, the easiest hop is lower in r²SCAN+rVV10, while exchange is lower in PBEsol and RPBE.", "They agree on the sign of each energy that more than one of them gives."], "rates_per_second": {"about": "At 25, 100, 250 and 400 °C, for crossing one copy of that saddle from the site that its barrier counts from, by transition-state theory with no tunnelling or recrossing. Every method takes PBEsol's prefactors, which treat the adatom alone, on a held slab, as a quantum harmonic oscillator. The prefactors haven't been checked against measurements, and an error of 0.1 eV in a barrier changes a rate 49-fold at 25 °C and 5.6-fold at 400 °C.", "hopping, in the easiest direction": {"prefactor": "3.7e12, 3.7e12, 3.7e12, 3.6e12 (from vibrations of 3.6, 4.0 and 5.6 THz at the site, and 4.0 and 5.5 THz across the saddle)", "PBEsol": "2.5e-7, 1.8e-3, 4.3e1, 1.2e4", "r²SCAN+rVV10": "1.9e2, 2.2e4, 5.0e6, 1.0e8", "RPBE": "1.2e-2, 9.5e0, 2.0e4, 1.4e6", "fastest_over_slowest": "7.5e8, 1.2e7, 1.1e5, 8.5e3"}, "exchange with a surface atom": {"prefactor": "3.7e12, 3.7e12, 3.7e12, 3.6e12 (assumed to be that for hopping in the easiest direction, so these rates may be tenfold off or more)", "PBEsol": "1.5e-2, 1.1e1, 2.3e4, 1.5e6", "r²SCAN+rVV10": "9.0e-6, 3.1e-2, 3.3e2, 5.8e4", "RPBE": "5.1e-1, 1.9e2, 1.7e5, 7.3e6", "fastest_over_slowest": "5.6e4, 6.2e3, 5.1e2, 1.3e2"}}, "routes_in_PBEsol": {"barrier for hopping, in the easiest direction": "Routes of this height span the whole plane. On the corrected potential one of them has 4 moves, of 2.7, 2.3, 2.3 and 2.7 Å, and advances by (-5.0, 5.0) Å.", "barrier for exchange with a surface atom": "On the corrected potential the Cu atom that is pushed out ends 3.6 Å from where the adatom was."}, "sites_and_saddles_in_PBEsol": {"lowest site": {"place": "a fourfold hollow", "nearest_neighbours_A": "1 Mn at 2.15, 2 Cu at 2.41, 1 Cu at 2.47", "height_over_the_clean_slab's_outermost_atom_A": 1.37, "most_displaced_atom_of_the_slab": "Cu, by 0.10 Å", "adatom's_Bader_charge_e": -0.25, "adatom's_Hirshfeld_moment_muB_along_the_top_layer's": 0.12, "change_in_the_work_function_eV": -0.17, "atoms_around_the_adatom_A": "Ru 0.00 0.00 0.00; Mn 1.18 1.18 -1.36; Cu 1.22 -1.42 -1.52; Cu -1.42 1.22 -1.52; Cu -1.40 -1.40 -1.47; Cu -0.10 -0.10 -3.24; Cu 2.40 -0.10 -3.28; Cu -0.10 2.40 -3.28; Cu 3.66 1.15 -1.57; Cu 1.15 3.66 -1.57; Cu -0.10 -2.62 -3.28; Cu -2.62 -0.10 -3.28"}, "saddle of the hop": {"energy_over_the_lowest_site_eV": 1.134, "place": "0.3 Å from a bridge", "nearest_neighbours_A": "1 Cu at 2.28, 1 Cu at 2.34, 1 Mn at 2.78, 1 Mn at 2.79", "height_over_the_clean_slab's_outermost_atom_A": 1.46, "most_displaced_atom_of_the_slab": "Cu, by 0.34 Å", "adatom's_Bader_charge_e": -0.26, "adatom's_Hirshfeld_moment_muB_along_the_top_layer's": 1.24, "change_in_the_work_function_eV": -0.16, "adatom's_rough_share_of_the_motion_along_the_path": 0.91, "atoms_around_the_adatom_A": "Ru 0.00 0.00 0.00; Cu 0.00 1.24 -1.91; Cu -0.04 -1.62 -1.68; Mn -2.31 0.90 -1.25; Mn 2.32 0.91 -1.26; Cu 2.43 -1.55 -1.58; Cu -2.51 -1.56 -1.59; Cu 1.25 -0.26 -3.40; Cu -1.30 -0.26 -3.39; Cu -0.03 3.61 -1.65"}, "saddle of the exchange": {"energy_over_the_lowest_site_eV": 0.852, "nearest_neighbours_A": "1 Mn at 2.12, 1 Cu at 2.35, 1 Cu at 2.36", "height_over_the_clean_slab's_outermost_atom_A": 0.81, "most_displaced_atom_of_the_slab": "Cu, by 1.42 Å, with its neighbours 1 Cu at 2.24, 1 Mn at 2.32, 1 Ru at 2.35, 1 Cu at 2.49, 1 Cu at 2.57 Å", "adatom's_Bader_charge_e": -0.25, "adatom's_Hirshfeld_moment_muB_along_the_top_layer's": -0.08, "change_in_the_work_function_eV": 0.09, "adatom's_rough_share_of_the_motion_along_the_path": 0.35, "atoms_around_the_adatom_A": "Ru 0.00 0.00 0.00; Mn 0.96 1.70 -0.81; Cu 1.73 -1.59 -0.15; Cu -1.84 -1.07 -1.01; Cu -1.68 1.60 -0.94; Cu -0.37 0.28 -2.59; Cu 2.10 0.34 -2.64; Cu -0.44 -2.20 -2.68; Mn 0.66 -3.55 -0.79; Cu 3.63 -0.75 -0.97; Cu -0.43 2.82 -2.72; Cu 3.41 1.68 -1.02; Cu 2.03 -2.13 -2.64; Cu -2.91 0.35 -2.75; Cu -1.80 -3.51 -1.04"}, "end of the exchange": {"energy_over_the_lowest_site_eV": -0.922, "nearest_neighbours_A": "1 Mn at 2.41, 1 Cu at 2.45, 1 Mn at 2.48, 1 Cu at 2.53, 1 Cu at 2.54, 1 Cu at 2.55, 1 Cu at 2.56, 1 Cu at 2.58, 1 Cu at 2.59", "height_over_the_clean_slab's_outermost_atom_A": -0.11, "most_displaced_atom_of_the_slab": "Cu, by 2.55 Å, with its neighbours 1 Cu at 2.40, 1 Cu at 2.42, 1 Ru at 2.45, 1 Mn at 2.50 Å", "place": "in the place of the atom that it pushed out", "adatom's_Bader_charge_e": -0.4, "adatom's_Hirshfeld_moment_muB_along_the_top_layer's": -0.09, "change_in_the_work_function_eV": -0.01, "atoms_around_the_adatom_A": "Ru 0.00 0.00 0.00; Mn -0.06 2.40 0.15; Cu 1.39 -1.14 1.67; Mn -0.09 -2.48 0.15; Cu 1.23 -1.24 -1.83; Cu -2.54 0.03 -0.04; Cu 1.23 1.28 -1.83; Cu -1.30 -1.25 -1.82; Cu -1.30 1.28 -1.83; Cu 2.58 0.09 -0.02; Cu 2.46 -2.48 -0.04; Cu 2.46 2.57 -0.08; Cu -2.59 -2.48 -0.09; Cu -0.04 0.02 -3.60; Cu -2.57 2.54 -0.08"}, "other site 1": {"energy_over_the_lowest_site_eV": 0.0, "place": "a fourfold hollow", "nearest_neighbours_A": "1 Mn at 2.15, 2 Cu at 2.41, 1 Cu at 2.47", "height_over_the_clean_slab's_outermost_atom_A": 1.37, "most_displaced_atom_of_the_slab": "Cu, by 0.10 Å", "adatom's_Bader_charge_e": -0.25, "adatom's_Hirshfeld_moment_muB_along_the_top_layer's": 0.12, "change_in_the_work_function_eV": -0.17, "atoms_around_the_adatom_A": "Ru 0.00 0.00 0.00; Mn 1.18 -1.18 -1.36; Cu 1.22 1.42 -1.52; Cu -1.43 -1.22 -1.52; Cu -1.40 1.40 -1.47; Cu -0.10 0.10 -3.24; Cu 2.40 0.10 -3.28; Cu -0.11 -2.40 -3.28; Cu 3.66 -1.15 -1.57; Cu 1.15 -3.66 -1.57; Cu -0.10 2.62 -3.28; Cu -2.62 0.10 -3.28"}}, "clean_surface": {"work_function_eV": {"PBEsol": 4.43, "r²SCAN+rVV10": 4.37, "RPBE": 4.09}, "top_layer's_d_band_centre_from_the_Fermi_level_eV": {"PBEsol": {"Cu": -2.59, "Mn": -0.94}}, "largest_Hirshfeld_moment_of_an_atom_muB": {"PBEsol": 4.04, "r²SCAN+rVV10": 4.39, "RPBE": 4.22}}, "free_atom": {"moment_muB": {"PBEsol": 4.0, "r²SCAN+rVV10": 4.0, "RPBE": 4.0}}, "notes_on_the_results": {"doubts": ["The methods give the adatom unlike spins at its lowest site, with 0.1 μB in PBEsol, 1.7 μB in r²SCAN+rVV10 and 0.6 μB in RPBE."]}, "run_times": ["r²SCAN+rVV10 relaxation of a bulk metal in the DFT code (1 atoms): 8 s on 8 vCPUs (AMD EPYC).", "r²SCAN+rVV10 relaxation of a clean slab (80 atoms): 1,376 s on 16 vCPUs (AMD EPYC).", "PBEsol relaxation of a bulk metal in the DFT code (1 atoms): 7 s on 8 vCPUs (AMD EPYC).", "PBEsol relaxation of a clean slab, 2 runs (80 atoms): 37 to 671 s each on 16 vCPUs (AMD EPYC).", "search for sites and paths on the learned potential PET-OMat-S v1.0.0 (81 atoms): 252 s on 8 vCPUs (Intel Xeon).", "PBEsol single points that steer the search in the DFT code, 15 runs (81 atoms): 165 to 1,659 s each on 16 vCPUs (AMD EPYC, AMD EPYC 9755, Intel Xeon, Intel Xeon 6975P-C).", "search for sites and paths on the learned potential PET-OMat-S v1.0.0, corrected to the DFT points so far, 8 runs (81 atoms): 133 to 323 s each on 8 vCPUs (AMD EPYC, Intel Xeon).", "PBEsol points that settle a minimum, and its search for lower states, in the DFT code, 3 runs (81 atoms): 737 to 2,226 s each on 16 vCPUs (AMD EPYC, Intel Xeon).", "PBEsol points that settle a saddle, and its search for lower states, in the DFT code, 3 runs (81 atoms): 849 to 1,201 s each on 16 vCPUs (AMD EPYC, Intel Xeon).", "PBEsol single point of a clean slab, with the search for lower states, in the DFT code (80 atoms): 556 s on 16 vCPUs (AMD EPYC).", "PBEsol states of a free atom in the DFT code (1 atoms): 14 s on 8 vCPUs (AMD EPYC).", "PBEsol single points for the adatom's vibrations in the DFT code, 2 runs (81 atoms): 404 to 1,535 s each on 16 vCPUs (AMD EPYC, Intel Xeon).", "r²SCAN+rVV10 single point of a clean slab, with the search for lower states, in the DFT code (80 atoms): 1,025 s on 16 vCPUs (AMD EPYC).", "r²SCAN+rVV10 states of a free atom in the DFT code (1 atoms): 43 s on 8 vCPUs (AMD EPYC).", "r²SCAN+rVV10 points that settle a minimum, and its search for lower states, in the DFT code, 2 runs (81 atoms): 1,678 to 2,079 s each on 16 vCPUs (AMD EPYC).", "r²SCAN+rVV10 points that settle a saddle, and its search for lower states, in the DFT code, 2 runs (81 atoms): 2,902 to 6,823 s each on 16 vCPUs (AMD EPYC 9755, Intel Xeon).", "RPBE relaxation of a bulk metal in the DFT code (1 atoms): 6 s on 8 vCPUs (AMD EPYC).", "RPBE relaxation of a clean slab, 2 runs (80 atoms): 56 to 525 s each on 16 vCPUs (AMD EPYC).", "RPBE single point of a clean slab, with the search for lower states, in the DFT code (80 atoms): 619 s on 16 vCPUs (AMD EPYC).", "RPBE states of a free atom in the DFT code (1 atoms): 16 s on 8 vCPUs (AMD EPYC).", "RPBE points that settle a minimum, and its search for lower states, in the DFT code, 2 runs (81 atoms): 1,294 to 2,268 s each on 16 vCPUs (AMD EPYC, Intel Xeon).", "RPBE points that settle a saddle, and its search for lower states, in the DFT code, 2 runs (81 atoms): 1,978 to 2,197 s each on 16 vCPUs (AMD EPYC).", "PBEsol points that settle a minimum, and its search for lower states, in the DFT code (81 atoms): 61 s on one H100.", "PBEsol points that settle a saddle, and its search for lower states, in the DFT code (81 atoms): 61 s on one H100.", "r²SCAN+rVV10 points that settle a saddle, and its search for lower states, in the DFT code (81 atoms): 135 s on one H100.", "RPBE points that settle a saddle, and its search for lower states, in the DFT code (81 atoms): 72 s on one H100."]}